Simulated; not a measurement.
{"material": "amorphous Ta₈₀Si₁₂Zn₈ oxide", "family": "optical oxide films and glasses", "design": {"base": "Ta", "second": "Si", "second_percent": 12, "third": "Zn", "third_percent": 8, "fourth": null, "fourth_percent": 0}, "nominal_atomic_percent": {"O": 69.88, "Si": 3.61, "Ta": 24.1, "Zn": 2.41}, "method": "One cell of this glass, which learned potentials quenched from the melt and DFT then relaxed. One cell's values scatter about the glass's. Springs kept the hot anions from pairing. So fast a quench leaves more disorder than a real glass has, and the composition may really crystallise or unmix. VASP then calculated the cells in r²SCAN+rVV10 at one k-point, without spin. A cell counts as relaxed if no force is over 0.15 eV/Å. A learned potential proposes how the ions follow a strain or a field, and directions in which it slides are pinned. That can leave one cell's modulus a fifth too high. The moduli are Voigt's averages, an upper bound. Neighbours are counted within 1.32 times the cation's usual distance to its three nearest anions, and their means are over the cations. The mean bond length averages each kind of bond's median. The formation energy is from the elements' crystals and molecules, whose runs had their own cutoff and k-meshes, with no correction. The electrons' responses are plain r²SCAN's. The spectrum is of independent electrons on a finer mesh, with the empty bands raised by HSE06's shift. Tauc's line is fitted where α is 30,000 to 200,000 per cm, and no gap is given where it ends well below the cells' lowest transitions. The index is at 633 nm, from ε∞ in a finite field, with that spectrum's dispersion.", "check_against_measurements": {"summary": "Against measurements on dense films and bulk glasses of oxides and oxynitrides, this method's mean error, and its root-mean-square error in a change, were: density 1% low and 5% (45 cases); Young's modulus 18% low and 21% (29 cases); index 1% high and 3% (34 cases); dielectric constant κ 3% low and 37% (76 cases); Tauc gap 13% low and 23% (31 cases, and 1 with no value). Over amorphous materials of all sorts, they were 1% high and 2% for 50 bond lengths, and 1% high and 13% for 53 coordination numbers. No formation energy or thermal conductivity was compared.", "properties": {"density": {"bar": "met", "least_change_taken_as_resolved": "12%"}, "Young's modulus": {"bar": "missed, with an error in a change of 21% (23% among films), against a bar of 11% and 64% for predicting no change", "least_change_taken_as_resolved": "26%"}, "refractive index": {"bar": "missed, with an error in a change of 4.1% among films, against a bar of 3.5% and 19% for predicting no change", "least_change_taken_as_resolved": "7%"}, "dielectric constant κ": {"bar": "missed, with an error in a change of 37% (45% among films), against a bar of 15% and 90% for predicting no change", "least_change_taken_as_resolved": "57%"}, "Tauc gap": {"bar": "missed, with an error in a change of 23%, against a bar of 9% and 39% for predicting no change", "least_change_taken_as_resolved": "26%"}, "mean bond length": {"bar": "missed, with an error in a change of 2.7% among films, against a bar of 2% and 22% for predicting no change", "least_change_taken_as_resolved": "4%"}, "mean coordination number": {"bar": "missed, with an error in a change of 13% (15% among films), against a bar of 10% and 69% for predicting no change", "least_change_taken_as_resolved": "17%"}}}, "atoms_in_the_cell": {"O": 69, "Si": 3, "Ta": 24, "Zn": 3}, "density_g_per_cm3": 6.951, "youngs_modulus_gpa": 113.926, "mean_coordination": 5.433, "mean_bond_length_angstrom": 1.936, "formation_energy_ev_per_atom": -2.941, "static_dielectric_constant": 17.146, "refractive_index": 2.047, "tauc_gap_ev": 4.597, "bulk_modulus_gpa": 75.878, "shear_modulus_gpa": 45.579, "electronic_dielectric_constant": 4.025, "hse06_gap_between_levels_at_gamma_ev": 4.37, "failures": [], "structure_from_the_learned_potential": {"cubic_cell_side_angstrom": 11.132, "positions_angstrom": {"O": [[8.796, 9.749, 3.961], [2.892, 2.827, 4.491], [7.013, 0.879, 3.734], [4.407, 5.301, 8.787], [2.97, 10.818, 3.309], [10.753, 3.793, 7.838], [5.663, 3.011, 4.569], [10.329, 0.359, 2.608], [10.633, 8.971, 9.572], [7.605, 4.615, 3.213], [5.002, 10.333, 5.021], [4.292, 1.249, 6.596], [0.213, 0.169, 0.425], [2.537, 3.392, 7.117], [6.66, 5.74, 10.514], [7.372, 0.286, 1.227], [5.538, 10.157, 2.649], [5.971, 9.242, 7.256], [2.131, 7.24, 5.362], [5.621, 3.146, 10.047], [8.681, 1.911, 8.14], [3.071, 9.577, 7.011], [9.389, 6.736, 0.172], [1.751, 4.349, 9.621], [1.469, 6.598, 10.942], [7.65, 7.961, 9.982], [8.659, 7.211, 2.847], [6.875, 6.271, 8.018], [0.129, 3.532, 4.23], [7.619, 11.11, 6.12], [7.412, 6.151, 5.382], [9.413, 9.55, 1.44], [9.622, 6.784, 8.434], [4.553, 10.84, 9.012], [11.052, 1.65, 9.215], [2.209, 6.38, 8.21], [0.609, 4.346, 1.625], [8.395, 8.457, 6.79], [0.356, 8.195, 6.875], [10.569, 0.643, 5.332], [3.898, 4.958, 5.636], [10.109, 4.73, 10.328], [10.054, 10.648, 7.745], [4.227, 7.345, 10.537], [3.118, 2.861, 1.832], [2.597, 10.456, 0.776], [10.639, 7.571, 4.587], [3.12, 1.967, 10.385], [3.851, 4.69, 0.201], [0.684, 9.449, 2.882], [5.235, 5.909, 3.452], [4.852, 0.727, 0.574], [2.498, 5.361, 3.384], [9.163, 10.882, 10.368], [3.855, 8.278, 3.644], [5.709, 3.512, 7.178], [0.325, 5.597, 6.245], [5.939, 2.884, 1.703], [5.848, 9.511, 0.125], [8.87, 2.312, 2.725], [1.067, 1.664, 2.947], [6.674, 8.326, 4.524], [11.085, 7.109, 1.988], [1.779, 10.697, 9.353], [9.076, 2.578, 5.461], [9.302, 2.214, 11.128], [4.763, 7.217, 6.123], [6.386, 7.28, 1.686], [8.083, 4.206, 9.023]], "Si": [[5.905, 10.749, 1.138], [4.199, 9.834, 3.659], [0.57, 7.103, 5.656]], "Ta": [[9.125, 0.924, 6.63], [7.084, 6.435, 3.522], [6.047, 4.43, 8.705], [8.481, 6.04, 9.755], [1.882, 3.593, 3.063], [4.454, 2.881, 0.441], [4.194, 3.06, 5.864], [10.357, 1.861, 3.866], [11.046, 10.959, 9.656], [6.616, 7.492, 6.556], [1.397, 4.6, 7.832], [10.04, 8.479, 2.968], [3.067, 5.862, 10.07], [6.052, 7.582, 11.081], [1.376, 10.978, 2.186], [4.584, 10.535, 7.08], [0.016, 5.832, 0.669], [7.088, 10.266, 4.443], [6.961, 2.803, 3.24], [9.24, 0.525, 0.991], [3.742, 6.423, 4.43], [9.69, 3.01, 9.438], [3.306, 0.146, 10.332], [9.945, 8.566, 7.796]], "Zn": [[9.146, 8.751, 10.915], [3.071, 7.693, 7.108], [10.207, 4.128, 5.895]]}}, "structure_relaxed_by_dft": {"cubic_cell_side_angstrom": 11.101, "positions_angstrom": {"O": [[8.766, 9.707, 3.971], [2.855, 2.834, 4.478], [7.009, 0.888, 3.768], [4.392, 5.29, 8.76], [2.954, 10.812, 3.348], [10.698, 3.787, 7.788], [5.622, 3.023, 4.536], [10.353, 0.301, 2.672], [10.595, 8.944, 9.559], [7.658, 4.586, 3.2], [4.992, 10.271, 5.013], [4.291, 1.233, 6.539], [0.21, 0.214, 0.451], [2.533, 3.317, 7.126], [6.64, 5.724, 10.478], [7.375, 0.269, 1.252], [5.519, 10.147, 2.644], [5.951, 9.19, 7.23], [2.122, 7.253, 5.32], [5.62, 3.138, 10.01], [8.637, 1.91, 8.133], [3.052, 9.549, 6.989], [9.38, 6.745, 0.171], [1.725, 4.338, 9.594], [1.462, 6.622, 10.92], [7.62, 7.94, 9.928], [8.628, 7.206, 2.806], [6.866, 6.241, 7.985], [0.124, 3.543, 4.215], [7.573, 11.075, 6.142], [7.425, 6.096, 5.363], [9.42, 9.547, 1.447], [9.601, 6.755, 8.383], [4.553, 10.816, 8.983], [11.031, 1.648, 9.155], [2.19, 6.357, 8.178], [0.6, 4.306, 1.599], [8.378, 8.429, 6.746], [0.382, 8.187, 6.885], [10.552, 0.665, 5.36], [3.815, 4.955, 5.63], [10.089, 4.733, 10.289], [10.006, 10.619, 7.738], [4.19, 7.353, 10.487], [3.119, 2.853, 1.82], [2.595, 10.417, 0.803], [10.575, 7.576, 4.613], [3.105, 1.959, 10.351], [3.836, 4.681, 0.184], [0.723, 9.367, 2.863], [5.23, 5.85, 3.447], [4.854, 0.737, 0.573], [2.485, 5.36, 3.345], [9.139, 10.878, 10.374], [3.844, 8.254, 3.595], [5.68, 3.51, 7.136], [0.332, 5.59, 6.216], [5.942, 2.887, 1.7], [5.832, 9.486, 0.116], [8.87, 2.229, 2.656], [1.053, 1.679, 2.919], [6.66, 8.269, 4.497], [11.058, 7.045, 2.039], [1.768, 10.657, 9.358], [8.998, 2.569, 5.408], [9.313, 2.221, 0.007], [4.758, 7.183, 6.084], [6.348, 7.245, 1.685], [8.071, 4.194, 9.005]], "Si": [[5.905, 10.721, 1.134], [4.186, 9.812, 3.646], [0.569, 7.106, 5.653]], "Ta": [[9.087, 0.926, 6.625], [7.075, 6.406, 3.505], [6.038, 4.428, 8.665], [8.477, 6.03, 9.722], [1.867, 3.592, 3.028], [4.452, 2.866, 0.428], [4.15, 3.057, 5.857], [10.341, 1.855, 3.871], [11.0, 10.933, 9.653], [6.619, 7.467, 6.513], [1.391, 4.568, 7.789], [10.03, 8.456, 2.964], [3.039, 5.858, 10.035], [6.016, 7.55, 11.043], [1.378, 10.936, 2.202], [4.57, 10.502, 7.065], [0.019, 5.822, 0.667], [7.061, 10.237, 4.457], [6.949, 2.805, 3.247], [9.245, 0.559, 1.061], [3.725, 6.412, 4.398], [9.673, 3.006, 9.41], [3.309, 0.134, 10.32], [9.92, 8.557, 7.776]], "Zn": [[9.064, 8.773, 10.888], [3.081, 7.656, 7.081], [10.137, 4.15, 5.844]]}}, "run_times": ["melt and quench on the learned potential PET-MAD-S 1.6 (with VASP's single points, to correct its pressure), 6 runs (99 to 100 atoms): 6,594 to 7,176 s each on 4 vCPUs (AMD EPYC).", "r²SCAN+rVV10 relaxation in VASP, 6 runs (99 to 100 atoms): 624 to 4,375 s each on 16 vCPUs (AMD EPYC, Intel Xeon).", "r²SCAN response to a field in VASP, 4 runs (99 to 100 atoms): 1,636 to 3,107 s each on 16 vCPUs (AMD EPYC, Intel Xeon).", "r²SCAN+rVV10 force constants in VASP, 4 runs (99 to 100 atoms): 1,343 to 1,596 s each on 16 vCPUs (AMD EPYC, Intel Xeon).", "r²SCAN+rVV10 elastic constants in VASP, 5 runs (99 to 100 atoms): 1,626 to 2,378 s each on 16 vCPUs (AMD EPYC).", "HSE06 levels in VASP, 4 runs (99 to 100 atoms): 272 to 314 s each on 16 vCPUs (AMD EPYC, Intel Xeon).", "r²SCAN optical spectrum in VASP, 4 runs (99 to 100 atoms): 606 to 875 s each on 16 vCPUs (AMD EPYC, Intel Xeon).", "r²SCAN+rVV10 elastic constants in VASP, with no result: 2,348 s on 16 vCPUs (AMD EPYC)."]}